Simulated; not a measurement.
{"formula": "Zr2SbSe2", "space_group": "R-3m", "property": "one free layer's structure and bands, and the energy to peel it off the crystal", "method": {"name": "r²SCAN+rVV10", "program": "dft", "known_error": "In our tests its exfoliation energies lay within the wide scatter of measurements for three crystals and 35% under the one measurement for a fourth, and of gapless layers only graphene has been compared, whose work function it put 0.3 eV too low."}, "notes": ["The layer's values leave out spin–orbit coupling.", "The shortest contact between the crystal's layers is Se–Se.", "The layer was relaxed with about 14 Å of vacuum between its images, keeping its symmetry, and wasn't tested for distortions or unstable vibrations. Its cell is converged to about 0.3% by its stress, with any steps made between relaxations in fixed cells.", "The space group and the ground state are the bulk crystal's, as are the sizes of the errors in the later notes, though their warnings about the method hold for the layer too."], "structure": {"free_layer": {"layer_group_in_its_standard_setting": "p-3m1", "cell": {"a": 3.904, "b": 3.904, "gamma": 120.0}, "columns": ["element", "x", "y", "height_Å"], "atoms": [["Zr", 0.6667, 0.3333, -1.838], ["Zr", 0.3333, 0.6667, 1.838], ["Sb", 0.0, 0.0, 0.0], ["Se", 0.3333, 0.6667, -3.317], ["Se", 0.6667, 0.3333, 3.317]], "relaxed_in": "r²SCAN+rVV10"}, "bulk_crystal": {"cell": {"a": 3.904, "c": 28.926}, "sites": [["Zr", "6c", 0, 0, 0.3968], ["Sb", "3a", 0, 0, 0], ["Se", "6c", 0, 0, 0.2187]], "relaxed_in": "r²SCAN+rVV10", "starting_structure": "a guess, made by putting other elements into a structure that a learned potential had relaxed, and scaling its cell"}}, "values": {"exfoliation_energy_meV_per_Å2": 20.9, "exfoliation_energy_meV_per_atom": 55, "layer_band_gap_eV": 0.0, "layer_states_at_fermi_level_per_eV_per_atom": 0.53, "layer_work_function_eV": 4.87, "layer_magnetic_order": "none", "layer_thickness_between_outermost_nuclei_Å": 6.63, "layer_strain_when_freed_percent": 0.0, "layer_spacing_in_the_crystal_Å": 9.64, "shortest_contact_between_layers_Å": 3.76}, "ground_state": {"method": "r²SCAN+rVV10", "program": "dft", "energy_above_hull_meV_per_atom": 140, "magnetic_order": "none"}, "run_times": {"this_property": ["r²SCAN+rVV10 single point, 7 runs (5 atoms): from 7 s (196 k-points, cell with vacuum) to 35 s (1,372 k-points) on 4 vCPUs (AMD EPYC), summing to 2.2 min.", "r²SCAN+rVV10 single point (5 atoms, 1,372 k-points): 21 s on 16 vCPUs (AMD EPYC).", "r²SCAN+rVV10 relaxation in a fixed cell, 2 runs (5 atoms, 196 k-points, cell with vacuum, 4 steps): 8 s each on 16 vCPUs (AMD EPYC).", "r²SCAN+rVV10 single point with band energies (5 atoms, 196 k-points, bands at 115 k-points, cell with vacuum): 9 s on 16 vCPUs (AMD EPYC).", "Together these used 21 vCPU-minutes."]}}